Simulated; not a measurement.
{"formula": "Ca2ZnAsP", "space_group": "Cmc2_1", "property": "Raman spectrum", "method": {"name": "harmonic modes at Γ, from force constants, Born charges and Raman tensors by perturbation theory in r²SCAN, with Placzek's formula for a powder's areas at 532 nm and 300 K, off resonance", "program": "The DFT code, with our own scripts for the modes, their symmetries and their areas", "known_error": "In our tests on 40 insulators, half of 110 measured Raman lines were met within 1.4%, and nine in ten within 7%; the line of largest area was the one that is measured strongest in 8 of 10 crystals (whose spectra we took from memory), and no efficiency was set against a measured one."}, "notes": ["Strongest means of largest area. Widths aren't calculated, and a narrow line may stand taller.", "Only a few kinds of bond are examined in naming a mode's motion, so it may also stretch others.", "Stability away from Γ wasn't calculated.", "The remaining notes are on the crystal's structure and ground state.", "The gap in r²SCAN is typically 20 to 30% too narrow, by our tests."], "caution": "Some of these results are doubtful; see the notes after them.", "structure": {"cell": {"a": 4.141, "b": 15.839, "c": 6.933}, "sites": [["Ca", "4a", 0, 0.0289, 0], ["Ca", "4a", 0, 0.1999, 0.3196], ["Zn", "4a", 0, 0.4071, 0.1498], ["As", "4a", 0, 0.1711, 0.7435], ["P", "4a", 0, 0.4391, 0.7925]], "relaxed_in": "r²SCAN", "starting_structure": "a calculated one from the Open Quantum Materials Database"}, "values": {"lines_allowed_by_symmetry": 27, "strongest_line_cm-1": 120, "strongest_line_percent_of_area": 17, "strongest_line_efficiency_1e-9_per_cm_per_sr": 420, "total_efficiency_1e-9_per_cm_per_sr": 2500, "lines": [{"frequency_cm-1": 88, "symmetry": "A1", "area_percent_of_strongest": 40, "kinetic_energy_and_motion": "Zn 78%, As 19%"}, {"frequency_cm-1": 92, "symmetry": "B2", "area_percent_of_strongest": 5, "kinetic_energy_and_motion": "Zn 58%, As 28%"}, {"frequency_cm-1": 97, "symmetry": "A2", "area_percent_of_strongest": 75, "kinetic_energy_and_motion": "As 48%, Zn 34%, Ca 17%"}, {"frequency_cm-1": 112, "symmetry": "A1", "area_percent_of_strongest": 21, "kinetic_energy_and_motion": "Zn 34%, Ca 34%, As 27%"}, {"frequency_cm-1": 120, "symmetry": "A1", "area_percent_of_strongest": 100, "kinetic_energy_and_motion": "Ca 62%, As 29%"}, {"frequency_cm-1": 122, "symmetry": "B2", "area_percent_of_strongest": "<1", "kinetic_energy_and_motion": "As 51%, Zn 34%"}, {"frequency_cm-1": 132, "symmetry": "B1", "area_percent_of_strongest": 2, "kinetic_energy_and_motion": "Ca 81%"}, {"frequency_cm-1": 137, "symmetry": "A2", "area_percent_of_strongest": "<1", "kinetic_energy_and_motion": "Ca 75%, Zn 20%"}, {"frequency_cm-1": 145, "symmetry": "B2", "area_percent_of_strongest": 19, "kinetic_energy_and_motion": "Ca 69%, Zn 23%"}, {"frequency_cm-1": 149, "symmetry": "A1", "area_percent_of_strongest": 58, "kinetic_energy_and_motion": "Ca 62%, P 17%, As 16%"}, {"frequency_cm-1": 154, "symmetry": "B1", "area_percent_of_strongest": 3, "kinetic_energy_and_motion": "Ca 40%, Zn 24%, As 21%"}, {"frequency_cm-1": 176, "symmetry": "A1", "area_percent_of_strongest": 26, "kinetic_energy_and_motion": "Ca 37%, Zn 30%, As 28%"}, {"frequency_cm-1": 182, "symmetry": "A2", "area_percent_of_strongest": "<1", "kinetic_energy_and_motion": "Ca 91%"}, {"frequency_cm-1": 187, "symmetry": "B2", "area_percent_of_strongest": 12, "kinetic_energy_and_motion": "As 53%, Zn 39%; stretches Zn–As"}, {"frequency_cm-1": 189, "symmetry": "A1", "area_percent_of_strongest": 26, "kinetic_energy_and_motion": "Ca 72%, As 22%"}, {"frequency_cm-1": 197, "symmetry": "B2", "area_percent_of_strongest": 9, "kinetic_energy_and_motion": "Ca 73%"}, {"frequency_cm-1": 209, "symmetry": "B2", "area_percent_of_strongest": 12, "kinetic_energy_and_motion": "P 44%, Ca 43%"}, {"frequency_cm-1": 214, "symmetry": "B1", "area_percent_of_strongest": 6, "kinetic_energy_and_motion": "Zn 45%, As 42%; stretches Zn–As"}, {"frequency_cm-1": 214, "symmetry": "A2", "area_percent_of_strongest": "<1", "kinetic_energy_and_motion": "Zn 43%, As 40%; stretches Zn–As"}, {"frequency_cm-1": 232, "symmetry": "A1", "area_percent_of_strongest": 42, "kinetic_energy_and_motion": "Ca 47%, P 34%"}, {"frequency_cm-1": 232, "symmetry": "A2", "area_percent_of_strongest": 19, "kinetic_energy_and_motion": "P 87%"}, {"frequency_cm-1": 242, "symmetry": "A1", "area_percent_of_strongest": 49, "kinetic_energy_and_motion": "P 49%, Ca 28%, As 17%"}, {"frequency_cm-1": 245, "symmetry": "B2", "area_percent_of_strongest": 9, "kinetic_energy_and_motion": "Ca 72%, P 23%"}, {"frequency_cm-1": 253, "symmetry": "A1", "area_percent_of_strongest": 45, "kinetic_energy_and_motion": "P 68%, Ca 24%; stretches Zn–P"}, {"frequency_cm-1": 261, "symmetry": "B1", "area_percent_of_strongest": 10, "kinetic_energy_and_motion": "P 62%, Ca 37%"}, {"frequency_cm-1": 279, "symmetry": "B2", "area_percent_of_strongest": "<1", "kinetic_energy_and_motion": "Ca 75%, P 19%"}, {"frequency_cm-1": 282, "symmetry": "B2", "area_percent_of_strongest": 5, "kinetic_energy_and_motion": "P 94%; stretches Zn–P"}], "optical_modes_by_where_symmetry_allows_them": {"Raman": "5A2", "Raman and infrared": "9A1 + 4B1 + 9B2"}, "mean_electronic_permittivity": 8.8}, "ground_state": {"method": "r²SCAN", "program": "dft", "energy_above_hull_meV_per_atom": 5, "magnetic_order": "none"}, "notes_on_the_results": {"notes": ["The line at 97 cm⁻¹ is 75% as strong as the strongest, so the calculation's error could make them change places.", "In the vibration at 120 cm⁻¹, with the largest move of an atom taken as 0.1 Å, the first-order changes of length include +0.03 Å for Zn–As (2.50 Å long), −0.04 to −0.03 Å for Zn–P (2.53 to 2.63 Å long), −0.13 to −0.02 Å for Ca–As (2.87 to 2.97 Å long, and changing most at 2.97) and −0.01 to +0.03 Å for Ca–P (2.89 to 3.03 Å long, and changing most at 3.03).", "For the three strongest lines, the sites with at least 15% of the kinetic energy are: Ca1 (35%), As (29%) and Ca2 (26%) in the A1 line at 120 cm⁻¹; As (48%), Zn (34%) and Ca2 (17%) in the A2 line at 97 cm⁻¹; Ca1 (44%), Ca2 (18%), P (17%) and As (16%) in the A1 line at 149 cm⁻¹. An element's sites are numbered in the structure's order.", "With a least direct gap of only 1.47 eV in r²SCAN, the Raman strengths are rough, and in our test a gap of 1.2 eV gave ZnO the wrong strongest line. They grow fast as a gap narrows, so any error in the gap shows in them, and a laser of 2.33 eV that is near the real gap, or above it, gives other strengths, by resonance.", "Polar modes are given at their transverse frequencies, with only the Raman area that is scattered within about 15 cm⁻¹ of those. Their longitudinal and oblique waves scatter at other frequencies, up to 314 cm⁻¹, and are left out of the lines, the total and the shares."]}, "run_times": {"this_property": ["r²SCAN DFPT Γ-point phonons, permittivity and Born charges with their ground state (10 atoms, 135 k-points, further k-points of its own for the field's response): 50 s on 16 vCPUs (AMD EPYC).", "r²SCAN DFPT Raman tensors and χ⁽²⁾ with their ground state (10 atoms, 48 k-points, 384-point k-mesh for the density and further k-points of its own for the field's response): 13 min on 16 vCPUs (AMD EPYC).", "Together these used 3.8 vCPU-hours."]}}